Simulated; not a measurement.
{"formula": "Mg3Cu8Sn", "space_group": "R3m", "property": "Mössbauer parameters", "of": {"nucleus": "119Sn"}, "method": {"name": "r²SCAN", "program": "dft", "known_error": "In our tests its isomer shifts missed 27 measured ones by 0.12 mm/s on average, and its splittings were typically a quarter off, and too large for tin(II)."}, "notes": ["The parameters are for atoms at rest. Velocities are for the γ ray of 23.87 keV. The splitting has the sign of eQVzz, for the excited level's tabulated quadrupole moment Q of −132 mb (Stone, IAEA, INDC(NDS)-0833, 2021).", "The isomer shift is against CaSnO₃ or SnO₂, from the density at the nucleus by a straight line that is fitted to the measured shifts of 27 sites. How well it ranks similar crystals hasn't been tested.", "Spin–orbit coupling is left out, which can move the gradients at and beside Sn. In our tests it moved some heavy elements' by next to nothing, and Bi's in Bi₂Se₃ by over half."], "structure": {"cell": {"a": 4.922, "c": 24.273}, "sites": [["Mg", "3a", 0, 0, 0], ["Mg", "3a", 0, 0, 0.1239], ["Mg", "3a", 0, 0, 0.4978], ["Cu", "3a", 0, 0, 0.3114], ["Cu", "3a", 0, 0, 0.8111], ["Cu", "9b", 0.1662, 0.8338, 0.3954], ["Cu", "9b", 0.1668, 0.8332, 0.8934], ["Sn", "3a", 0, 0, 0.6235]], "relaxed_in": "r²SCAN", "starting_structure": "a calculated one from the Alexandria database"}, "values": {"sites": {"Sn": {"isomer_shift_mm_per_s": 1.75, "quadrupole_splitting_mm_per_s": -0.07, "Vzz_1e21_V_per_m2": 0.84, "asymmetry": 0, "Vzz_axis": "along c (towards a neighbouring Mg)"}}}, "ground_state": {"method": "r²SCAN", "program": "dft", "energy_above_hull_meV_per_atom": 10, "magnetic_order": "none"}, "notes_on_the_results": {"notes": ["At Sn, a coarser mesh of k-points changes the quadrupole splitting by 0.01 mm/s.", "By Löwdin's projections, Sn's valence shell holds 1.66 s and 3.65 p electrons, of which the p orbital along the axis of Vzz holds 1.21 electrons, and the two across it 1.22 each on average. These counts move charge from anions to cations, so they compare only between sites with like neighbours, and to about 0.03 electron. In our tests an imbalance of under 0.2 electron followed the gradient poorly. In a few test crystals an s electron was worth about +3.6 mm/s of shift, and a p electron −0.4."]}, "run_times": {"this_property": ["r²SCAN single point with electric field gradients (12 atoms, 1,323 k-points): 29 s on 16 vCPUs (AMD EPYC).", "r²SCAN single point with electric field gradients (12 atoms, 500 k-points): 40 s on 4 vCPUs (AMD EPYC).", "r²SCAN single point (12 atoms, 500 k-points): 57 s on 4 vCPUs (AMD EPYC).", "Together these used 14 vCPU-minutes."]}}